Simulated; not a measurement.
{"formula": "LiIO3", "space_group": "Pna2_1", "property": "second-order optical susceptibility", "method": {"name": "r²SCAN perturbation theory to third order, for the electrons at low frequency with the ions held", "program": "The DFT code, with our own scripts for the figures over directions", "known_error": "In our tests on 17 crystals with gaps over 1.5 eV in r²SCAN, a main entry was typically 15% from the one measured with infrared light and at worst 3 times it, in NaNO₂, and small entries were far rougher."}, "notes": ["The response has local fields but no excitons, and keeps r²SCAN's own gap, which is about 4.3 eV on its k-mesh, though a mesh can miss the band edges.", "d is half of χ⁽²⁾, in Voigt's notation with x, y and z along a, b and c. Symmetry, and Kleinman's at low frequency, gives the entries that aren't listed, and all change sign in the inverted crystal.", "A powder's d is Kurtz and Perry's root mean square over orientations, which ignores phase matching. The largest d is a size, without its sign.", "Miller's ratio is the powder's d over the cube of the mean linear susceptibility.", "The values leave out spin–orbit coupling.", "The remaining notes are on the crystal's structure and ground state.", "The gap in r²SCAN is typically 20 to 30% too narrow, by our tests."], "structure": {"cell": {"a": 9.383, "b": 5.813, "c": 5.224}, "sites": [["Li", "4a", 0.0182, 0.0813, 0], ["I", "4a", 0.1808, 0.5727, 0.0411], ["O", "4a", 0.0763, 0.3515, 0.1978], ["O", "4a", 0.1225, 0.8249, 0.2139], ["O", "4a", 0.1522, 0.0274, 0.7043]], "relaxed_in": "r²SCAN", "starting_structure": "a calculated one from the Materials Project"}, "values": {"powder_d_pm_per_V": 5.64, "largest_d_with_pump_and_harmonic_polarised_alike_pm_per_V": 7.25, "light_polarised_for_that_d": "at θ = 48° from z and φ = 0° from x", "d_pm_per_V": {"d31": -5.46, "d32": -4.5, "d33": -4.0}, "refractive_indices_for_light_polarised": {"along a": 1.811, "along b": 1.83, "along c": 1.698}, "miller_ratio_pm_per_V": 0.552}, "measured": ["Measured on LiIO3 (P63): refractive index 1.86 (single crystal, at 1064 nm, in the basal plane, 293 K).", "Measured on LiIO3 (P63): refractive index 1.719 (at 1060 nm, along c).", "Measured on LiIO3 (hexagonal, P63): refractive index 1.8875 (single crystal, at 589 nm, in the basal plane, 298 K).", "Measured on LiIO3 (P63): refractive index 1.7633 (at 457.9 nm, along c, 298 K).", "Measured on LiIO3 (P63): refractive index 1.8875 (single crystal, at 589.6 nm, in the basal plane, 288 to 291 K).", "Measured on LiIO3 (P63): refractive index 1.74 (single crystal, at 589.6 nm, along c, 288 to 291 K)."], "ground_state": {"method": "r²SCAN", "program": "dft", "energy_above_hull_meV_per_atom": 0, "magnetic_order": "none"}, "run_times": {"this_property": ["r²SCAN DFPT Raman tensors and χ⁽²⁾ with their ground state (20 atoms, 18 k-points, 48-point k-mesh for the density and further k-points of its own for the field's response): 1.7 min on 16 vCPUs (Intel Xeon)."]}}